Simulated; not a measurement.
{"formula": "ZnS", "space_group": "P3m1", "property": "band gap", "method": {"name": "HSE06, without phonons or spin–orbit coupling, but for the values that name the coupling", "program": "dft", "known_error": "In our tests on 150 semiconductors to which it gave 1 to 4 eV, HSE06 missed the measured gap by 0.3 eV on average, and was up to about 1 eV too narrow in ionic ones."}, "structure": {"cell": {"a": 3.811, "c": 68.496}, "sites": [["Zn", "1a", 0, 0, 0], ["Zn", "1a", 0, 0, 0.091], ["Zn", "1a", 0, 0, 0.2273], ["Zn", "1a", 0, 0, 0.3637], ["Zn", "1a", 0, 0, 0.4547], ["Zn", "1a", 0, 0, 0.591], ["Zn", "1a", 0, 0, 0.7273], ["Zn", "1a", 0, 0, 0.8637], ["Zn", "1b", "1/3", "2/3", 0.0455], ["Zn", "1b", "1/3", "2/3", 0.1818], ["Zn", "1b", "1/3", "2/3", 0.2728], ["Zn", "1b", "1/3", "2/3", 0.4092], ["Zn", "1b", "1/3", "2/3", 0.5455], ["Zn", "1b", "1/3", "2/3", 0.6818], ["Zn", "1b", "1/3", "2/3", 0.7728], ["Zn", "1b", "1/3", "2/3", 0.9091], ["Zn", "1c", "2/3", "1/3", 0.1364], ["Zn", "1c", "2/3", "1/3", 0.3183], ["Zn", "1c", "2/3", "1/3", 0.5001], ["Zn", "1c", "2/3", "1/3", 0.6364], ["Zn", "1c", "2/3", "1/3", 0.8183], ["Zn", "1c", "2/3", "1/3", 0.9546], ["S", "1a", 0, 0, 0.0341], ["S", "1a", 0, 0, 0.1251], ["S", "1a", 0, 0, 0.2615], ["S", "1a", 0, 0, 0.3978], ["S", "1a", 0, 0, 0.4887], ["S", "1a", 0, 0, 0.625], ["S", "1a", 0, 0, 0.7615], ["S", "1a", 0, 0, 0.8978], ["S", "1b", "1/3", "2/3", 0.0796], ["S", "1b", "1/3", "2/3", 0.2159], ["S", "1b", "1/3", "2/3", 0.3069], ["S", "1b", "1/3", "2/3", 0.4433], ["S", "1b", "1/3", "2/3", 0.5796], ["S", "1b", "1/3", "2/3", 0.7159], ["S", "1b", "1/3", "2/3", 0.8069], ["S", "1b", "1/3", "2/3", 0.9432], ["S", "1c", "2/3", "1/3", 0.1705], ["S", "1c", "2/3", "1/3", 0.3523], ["S", "1c", "2/3", "1/3", 0.5342], ["S", "1c", "2/3", "1/3", 0.6705], ["S", "1c", "2/3", "1/3", 0.8524], ["S", "1c", "2/3", "1/3", 0.9886]], "relaxed_in": "r²SCAN", "starting_structure": "a calculated one from the Materials Project"}, "values": {"band_gap_eV": 3.39, "gap_type": "direct", "valence_top_at": "Γ", "conduction_bottom_at": "Γ", "least_direct_gap_eV": 3.39, "band_gap_with_spin_orbit_eV": 3.38}, "measured": ["Measured on ZnS (phase not stated): band gap 3.7 eV (298 K).", "Measured on ZnS (zincblende, F-43m): band gap 3.54 eV (300 K, direct).", "Measured on ZnS (cubic, F-43m): band gap 3.67 eV (298 K).", "Measured on ZnS (zincblende, F-43m): band gap 3.7 eV (300 K).", "Measured on ZnS (β, F-43m): band gap 3.54 eV (300 K).", "Measured on ZnS (β, F-43m): band gap 3.6 eV (0 K)."], "ground_state": {"method": "r²SCAN", "program": "dft", "energy_above_hull_meV_per_atom": 0, "band_gap_eV": 2.71, "magnetic_order": "none"}, "notes_on_the_results": {"notes": ["The gap with spin–orbit coupling is HSE06's, less the 0.01 eV that the coupling takes from the gap in r²SCAN on this structure."]}, "run_times": {"this_property": ["HSE06 single point with band energies (44 atoms, 25 k-points, bands at 1 k-point): 51 s on 32 vCPUs (AMD EPYC).", "r²SCAN+SOC single point with band energies (44 atoms, 36 k-points, with a search for the band edges over many further k-points): 2.4 min on 16 vCPUs (AMD EPYC).", "Together these used 66 vCPU-minutes.", "Of these, the runs added for a study of the band edges with spin–orbit coupling (methods run: r²SCAN+SOC) used 39 vCPU-minutes.", "A calculation may also rest on runs that weren't added for it."]}}